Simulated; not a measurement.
{"property": "binding energies and charge levels of a defect pair", "host": "quartz-type GeO₂", "formula": "GeO2", "space_group": "P3_121", "defect": "Si on a site of Ge next to an interstitial H", "symbol": "Si_Ge–H_i", "method": "The defects' values and the gaps are calculated by DFT, and not measured. The main ones are the hybrid HSE06's, with PBE0's and r²SCAN's beside them where those were obtained. The program is the DFT code, a plane-wave PAW code, at 420 eV, with one mean-value k-point in each supercell. In every functional the cell is held at r²SCAN's lattice, and the host's sites and the distances between them are r²SCAN's. At each charge r²SCAN relaxed many starts in the small cell (sites, bonds made or broken, spins and random moves), and the best of those in the main cell. HSE06 then relaxed the best few at the charges that might be stable, with further starts where a carrier might settle on one atom. PBE0, whose gap is wider, relaxed HSE06's lowest states again. Charged cells have Kumagai and Oba's correction (Phys. Rev. B 89, 195205), by our own code, with the static permittivity. Band edges are the perfect crystal's in the same functional, a hybrid's from a coarse mesh plus r²SCAN's change to a fine one, and they aren't shifted to the measured gap. As a check of the size, r²SCAN's lowest structures were relaxed again in the large cell. There is no spin–orbit coupling, dispersion term or vibrational energy. Each run's spin is collinear and fixed. Open shells with no net spin were tried only on dangling bonds in a covalent crystal, or where some moments had turned over by themselves. Holes on separate anions were mostly tried only with parallel spins, so their net spin is undecided.", "known_error": "Against 60 measured levels of pairs, most of them in Si and none a deep one in an oxide, this method's HSE06 missed by 0.09 eV on average and by at most 0.42, so close levels or spins may be in the wrong order, and 14 of the 60 came out metastable or at or beyond a band's edge. Against 18 measured binding energies HSE06 missed by 0.21 eV on average and by at most 0.74, nearly always binding too strongly. Other functionals' values weren't checked against measurements. Levels in wide-gap oxides and nitrides are probably less sure, since they move with the share of exact exchange. The large cell moved about 95% of r²SCAN's levels and bindings by 0.09 eV or less, though it tends to move a layered host's further. Searching 61 defects again, with three times the random moves, found a lower state in HSE06 for 5 of them, by 0.2 to 0.5 eV, and at 7 of 183 stable charges.", "definitions": "The two parts are nearest neighbours of their kinds of site, and an interstitial lies beside its partner or on an atom beside it. A binding energy is the separate parts' energy less the pair's, so it's positive where they attract. At a fixed charge the parts share it in the cheapest way that their counted states allow, which may leave a hole (h⁺) or an electron (e⁻) to the crystal. At a given Fermi level each has its own stable charge, and electrons come and go at that level. A neutral defect is the lowest of its neutral state and its charged ones with their carriers given to the crystal, at the band's edge or self-trapped. Each charge has the lowest sites, shape and spin that were found for it, so a level may join states on unlike sites. Levels are thermodynamic. Stable charges, structures and unlabelled values are HSE06's. A level at or just beyond an edge is of a localised state, and may lie inside the real gap, above all where HSE06's is too narrow. Another functional's values are for the same charges, from its own valence band, and may lie outside its own gap. They're left out where no such state was obtained in it, or its lowest isn't counted. A state isn't counted if a carrier has over 30% of its weight spread on the far half of the atoms, so shallow, hydrogen-like levels are missing, and such a donor or acceptor shows as charged across the gap. Nor is one in which the host breaks down at an extreme charge, by joining its anions with more holes than the parts bring or by further atoms leaving their sites, though most that have a milder charge's shape do count, as do most pairs with v_O at +2. Such states weren't searched in full. A state's energy is its cell's less the perfect cell's, with its electrons exchanged at the valence band's top and no reservoir for its atoms. Its nearest atoms are in Å from its middle. An atom's moment is the spin in its share of the cell, which can be a neighbour's dangling bond's. A small v is a vacancy.", "notes_with_values_in_HSE06_unless_they_name_another_method": ["Some of these results are doubtful; see the notes after them."], "band_gap_eV": {"HSE06": 5.47, "PBE0": 6.21, "r2SCAN": 4.22}, "binding_energies": {"at_fixed_charge": [{"reaction": "Si_Ge(0) + H_i(+1) → Si_Ge–H_i(+1)", "binding_eV": {"HSE06": -0.05, "PBE0": -0.05, "r2SCAN": -0.05, "r2SCAN_in_the_large_cell": -0.07}}, {"reaction": "Si_Ge(0) + H_i(-1) → Si_Ge–H_i(-1)", "binding_eV": {"HSE06": 0.0, "PBE0": 0.0, "r2SCAN": -0.01, "r2SCAN_in_the_large_cell": -0.01}}], "by_fermi_level_in_HSE06": [{"fermi_level": "the host's own trapped hole's", "reaction": "Si_Ge(0) + H_i(+1) → Si_Ge–H_i(+1)", "binding_eV": {"HSE06": -0.05}}, {"fermi_level": "mid-gap", "reaction": "Si_Ge(0) + H_i(+1) → Si_Ge–H_i(+1)", "binding_eV": {"HSE06": -0.05}}, {"fermi_level": "the conduction band's bottom", "reaction": "Si_Ge(0) + H_i(-1) → Si_Ge–H_i(-1)", "binding_eV": {"HSE06": 0.0}}], "between_neutral_defects_in_HSE06": {"binding_eV": {"HSE06": -0.04}, "with_their_carriers_in_the_crystal": []}}, "stable_charges_in_HSE06": [1, -1], "charge_transition_levels": [{"transition": "(+1/-1)", "above_valence_band_eV": {"HSE06": 4.77, "PBE0": 5.16, "r2SCAN": 3.81, "r2SCAN_in_the_large_cell": 3.81}, "below_conduction_band_in_HSE06_eV": 0.7}], "levels_of_metastable_charges_between": [{"transition": "(+1/0)", "above_valence_band_eV": {"HSE06": 5.15, "r2SCAN": 4.15}, "below_conduction_band_in_HSE06_eV": 0.32}, {"transition": "(0/-1)", "above_valence_band_eV": {"HSE06": 4.39, "r2SCAN": 3.48}, "below_conduction_band_in_HSE06_eV": 1.08}], "parts_alone": {"Si_Ge": {"stable_charges_in_HSE06": [0], "charge_transition_levels": []}, "H_i": {"stable_charges_in_HSE06": [1, -1], "charge_transition_levels": [{"transition": "(+1/-1)", "above_valence_band_eV": {"HSE06": 4.79, "PBE0": 5.19, "r2SCAN": 3.84, "r2SCAN_in_the_large_cell": 3.84}, "below_conduction_band_in_HSE06_eV": 0.68}], "levels_of_metastable_charges_between": [{"transition": "(+1/0)", "above_valence_band_eV": {"HSE06": 5.16, "PBE0": 5.56, "r2SCAN": 4.15, "r2SCAN_in_the_large_cell": 4.14}, "below_conduction_band_in_HSE06_eV": 0.31}, {"transition": "(0/-1)", "above_valence_band_eV": {"HSE06": 4.42, "PBE0": 4.82, "r2SCAN": 3.52, "r2SCAN_in_the_large_cell": 3.53}, "below_conduction_band_in_HSE06_eV": 1.04}]}}, "states": [{"method": "HSE06", "charge": 1, "stable_for_fermi_levels_eV": [0.0, 4.77], "net_spin_μB": 0, "structure": "One H lies between the sites, with 1 O at 0.98 Å. One Si lies on a 4-fold site of Ge, with 4 O at 1.61 to 1.64 Å. Those two atoms are 2.63 Å apart.", "energy_eV": {"HSE06": 3636.694}, "of_which_Kumagai_Oba_correction_eV": 0.22, "nearest_atoms": ["H -0.68 -0.85 -0.75", "Si 0.68 0.85 0.75", "O -1.20 -0.99 -1.57", "O 1.55 1.26 2.04", "O -0.29 2.03 0.22", "O 1.58 0.38 -0.53", "O -0.27 -0.44 1.14", "Ge -2.98 -1.17 -1.08"], "next_state_found": {"method": "HSE06", "higher_by_eV": {"HSE06": 0.06}, "net_spin_μB": 0, "structure": "One H lies between the sites, with 1 O at 0.99 Å. One Si lies on a 4-fold site of Ge, with 4 O at 1.59 to 1.76 Å. Those two atoms are 2.32 Å apart."}}, {"method": "HSE06", "charge": 0, "stable_for_fermi_levels_eV": null, "net_spin_μB": 1, "structure": "One H lies between the sites, with 1 O at 0.97 Å. One Si lies 0.30 Å from a 4-fold site of Ge, with 4 O at 1.61 to 1.65 Å. Those two atoms are 2.29 Å apart. Of the host's other atoms, these have drawn apart: Ge–O from 1.74 to 2.28 Å. Its largest moments, in μB, are 0.49 on Ge and 0.11 on O.", "energy_eV": {"HSE06": 3641.841}, "of_which_Kumagai_Oba_correction_eV": 0}, {"method": "HSE06", "charge": -1, "stable_for_fermi_levels_eV": [4.77, 5.47], "net_spin_μB": 0, "structure": "One O lies between the sites, with 1 H at 0.97 Å, 2 Ge at 1.99 to 2.07 Å and 2 O at 2.44 to 2.57 Å. One H lies between the sites, with 1 O at 0.97 Å. One Si lies on a 4-fold site of Ge, with 4 O at 1.61 to 1.65 Å. A 2-fold site of O is empty, 1.35 Å from the O, 1.86 Å from the H and 4.34 Å from the Si. Of the host's other atoms, these have drawn together: Ge–Ge from 3.16 to 2.49 Å.", "energy_eV": {"HSE06": 3646.227}, "of_which_Kumagai_Oba_correction_eV": 0.283, "nearest_atoms": ["O -0.05 0.71 -0.39", "H -0.22 -0.06 0.18", "Si 0.56 -2.43 -0.17", "Ge -1.57 1.93 -0.01", "Ge 0.24 2.53 1.59", "O 0.59 -1.52 -1.50", "O 2.04 -2.64 0.46", "O -0.08 -3.85 -0.60", "O -0.34 -1.70 1.00", "Ge 1.25 0.08 -1.87", "O 0.38 1.35 -2.70"], "next_state_found": {"method": "HSE06", "higher_by_eV": {"HSE06": 0.03}, "net_spin_μB": 0, "structure": "One O lies between the sites, with 1 H at 0.96 Å, 2 Ge at 1.98 to 2.12 Å and 2 O at 2.55 to 2.58 Å. One H lies between the sites, with 1 O at 0.96 Å. One Si lies on a 4-fold site of Ge, with 4 O at 1.62 to 1.64 Å. A 2-fold site of O is empty, 1.47 Å from the O, 1.86 Å from the H and 4.32 Å from the Si. Of the host's other atoms, these have drawn together: Ge–Ge from 3.16 to 2.48 Å."}}, {"method": "HSE06", "charge": -2, "stable_for_fermi_levels_eV": null, "net_spin_μB": 1, "structure": "One O lies between the sites, with 1 H at 0.96 Å and 1 Ge at 1.87 Å. One H lies between the sites, with 1 O at 0.96 Å. One Si lies on a 4-fold site of Ge, with 4 O at 1.61 to 1.64 Å. A 2-fold site of O is empty, 1.68 Å from the O, 1.62 Å from the H and 4.30 Å from the Si. Its largest moments, in μB, are 0.29 on Ge and 0.23 on Ge.", "energy_eV": {"HSE06": 3653.035}, "of_which_Kumagai_Oba_correction_eV": 1.064}], "search": {"charges_tried": [-3, -2, -1, 0, 1], "r2SCAN_relaxations_in_the_small_cell": 362, "r2SCAN_relaxations_in_the_main_cell": 39, "HSE06_relaxations": 18}, "host_crystal": {"lattice": "relaxed in r²SCAN", "primitive_cell_Å": ["4.9865 0.0000 0.0000", "-2.4932 4.3184 0.0000", "0.0000 0.0000 5.6772"], "atoms_Å": ["Ge 2.2495 0.0000 1.8924", "Ge -1.1247 1.9481 3.7848", "Ge 1.3685 2.3703 0.0000", "O -1.2737 3.0090 2.4028", "O 0.5242 1.7109 4.2952", "O 0.7495 3.9169 0.5104", "O 3.2427 0.4015 3.2744", "O 1.2196 1.3094 1.3820", "O 3.0174 2.6075 5.1668"], "static_permittivity_in_r2SCAN_xx_yy_zz": [5.9, 5.9, 6.0], "supercells": {"small": {"atoms": 72, "nearest_image_Å": 10.3}, "main": {"atoms": 126, "nearest_image_Å": 12.4, "matrix": [[0, 1, -2], [2, -1, 0], [-3, -2, 0]], "k_point": [0.23, 0.353, -0.208]}, "large": {"atoms": 270, "nearest_image_Å": 16}}}, "notes_on_the_results": {"notes_with_values_in_HSE06_unless_they_name_another_method": ["Si_Ge–H_i(-1) has more of the host's atoms off their sites than at +1, so its further carriers may be held by the rearranged host as much as by the defect.", "H_i(-1) has more of the host's atoms off their sites than at +1, so its further carriers may be held by the rearranged host as much as by the defect.", "In HSE06 the host traps a hole by itself, 0.03 eV from the band's edge, so a further one that a defect holds no more than 0.05 eV deeper isn't counted."]}, "run_times": ["search of many r²SCAN relaxations, four at a time, in the small cell, 8 runs (72 to 73 atoms): 792 to 2,144 s each on 16 vCPUs (AMD EPYC).", "r²SCAN relaxation, in the main cell, 40 runs: 32 to 216 s each on 8 vCPUs (AMD EPYC, Intel Xeon).", "HSE06 band edges, in the primitive cell (9 atoms): 16 s on 32 vCPUs (AMD EPYC).", "r²SCAN band edges, in the primitive cell, 2 runs (9 atoms): 5 to 15 s each on 32 vCPUs (AMD EPYC).", "HSE06 relaxation, in the main cell, 19 runs: 5 to 13 s each on one H100.", "r²SCAN relaxation, in the large cell, 3 runs: 4 to 8 s each on one H100.", "PBE0 relaxation, in the main cell, 3 runs: 5 to 6 s each on one H100.", "PBE0 band edges, in the primitive cell (9 atoms): 15 s on 32 vCPUs (AMD EPYC)."]}